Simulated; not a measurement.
{"formula": "Nb2NiSe6", "space_group": "C2/m", "property": "plasma frequency and Fermi velocity", "method": {"name": "r²SCAN+rVV10", "program": "The DFT code and BoltzTraP2 26.3.1", "known_error": "In our tests on 28 metals, its plasma frequencies missed the measured ones by 13% in the median and were mostly too high, most of all in the magnets Fe and FeSn, at 1.7 and 2.6 times the measured."}, "notes": ["BoltzTraP2 interpolated the bands from 760 irreducible k-points. The sums over the Fermi surface are at 300 K, without spin–orbit coupling. The plasma frequency is Drude's, unscreened. All electrons are taken to have one mean free path λ, which isn't calculated. Correlations that make electrons heavier are left out."], "values": {"plasma_frequency_eV": 1.98, "rms_fermi_velocity_1e5_m_per_s": 4.09, "resistivity_times_mean_free_path_1e-16_ohm_m2": 55.3, "lowest_plasma_frequency_eV": 0.41, "highest_plasma_frequency_eV": 3.22, "resistivity_times_mean_free_path_along_best_axis_1e-16_ohm_m2": 22.1, "resistivity_times_mean_free_path_along_worst_axis_1e-16_ohm_m2": 865}, "structure": {"cell": {"a": 12.612, "b": 3.396, "c": 10.391, "beta": 118.29}, "sites": [["Ni", "2a", 0, 0, 0], ["Nb", "4i", 0.3225, 0, 0.7145], ["Se", "4i", 0.0021, 0, 0.2246], ["Se", "4i", 0.208, 0, 0.1171], ["Se", "4i", 0.3415, 0, 0.4625]], "relaxed_in": "r²SCAN+rVV10", "starting_structure": "a calculated one from the Open Quantum Materials Database"}, "ground_state": {"method": "r²SCAN+rVV10", "program": "dft", "energy_above_hull_meV_per_atom": 14, "magnetic_order": "none"}, "notes_on_the_results": {"notes": ["The plasma frequency is 3.22 eV along b, 1.10 at 5° from the normal to the ab plane and 0.41 at 5° from a, with a root mean square of 1.98. On their own k-mesh, these sums have 0.20 states per eV and atom at the Fermi level.", "The resistivity times λ is 22.1 × 10⁻¹⁶ Ω m² along b, 126 at 5° from the normal to the ab plane and 865 at 5° from a, with a harmonic mean of 55.3."]}, "run_times": {"this_property": ["r²SCAN+rVV10 single point with band energies, 5 runs (9 atoms, 240 k-points): from 13 s (bands at 111 k-points) to 25 s (bands at 320 k-points) on 16 vCPUs (AMD EPYC), summing to 1.7 min.", "BoltzTraP2, band interpolation and Boltzmann transport, 3 runs (9 atoms, 3 bands): from 2 s (314 irreducible k-points) to 4 s (760 irreducible k-points) on 4 vCPUs (AMD EPYC), summing to 9 s.", "Together these used 28 vCPU-minutes."]}}